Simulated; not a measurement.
{"formula": "Ba3SeS2", "space_group": "Immm", "property": "lattice thermal conductivity", "of": {"temperature_K": 300}, "method": {"name": "the phonons' Boltzmann equation with three-phonon, four-phonon and isotope scattering, and wave-like tunnelling between branches, on forces from r²SCAN+rVV10", "program": "The DFT code, phono3py 4.13 and FourPhonon 1.3, with our own scripts for the force constants", "known_error": "In our test of r²SCAN near 300 K on 44 crystals that are bonded in three dimensions, it lay typically 13% above single crystals' measured values and 50% above polycrystals', and one in ten was off by a factor of 2."}, "notes": ["Se and S are ordered here on sites with like surroundings, over which a real sample may mix them at random. The conductivity is the ordered model's. Scattering by disorder is left out, so the disordered alloy's may be several times lower, above all where it mixes unlike masses.", "The conductivity is a mean over directions, for the perfect lattice as it is at 0 K, whether or not that survives to this temperature.", "The force constants were fitted to the forces in 156 randomly displaced supercells, with Born charges found by perturbation theory with r²SCAN.", "The strongest bonds set the cubic forces' share, which says little of a loosely held atom.", "The carriers' medians are weighted by the heat that each mode carries, and that of the free path needn't be the product of the other two. These medians follow whichever modes still carry the heat, so more scattering can raise them.", "Branches are counted from the lowest at each wavevector.", "The phonons' mesh has 2,210 wavevectors, and a listed mode's share of the heat is that of all its equivalent wavevectors together. The modes nearest Γ also stand for the longer waves that the mesh misses, so their shares, and those of the lowest frequencies, depend on the mesh.", "Tunnelling between branches is in the conductivity, and is left out of the shares of the heat and of the medians.", "An element's sites are numbered in the order in which the structure lists them.", "Wavevectors q are in the reciprocal axes of the conventional cell.", "The remaining notes are on the crystal's structure and ground state.", "The gap in r²SCAN+rVV10 is typically 20 to 30% too narrow, by our tests."], "structure": {"cell": {"a": 4.568, "b": 6.471, "c": 13.714}, "sites": [["Ba", "2a", 0, 0, 0], ["Ba", "4i", 0, 0, 0.328], ["Se", "2d", 0.5, 0, 0.5], ["S", "4j", 0.5, 0, 0.166]], "relaxed_in": "r²SCAN+rVV10", "starting_structure": "a calculated one from the Alexandria database"}, "values": {"conductivity_W_per_m_K": 5.3, "conductivity_by_axis_W_per_m_K": {"a": 5.2, "b": 5.5, "c": 5.0}, "isotopically_pure_conductivity_W_per_m_K": 5.3, "conductivity_in_100_nm_grains_W_per_m_K": 3.0, "conductivity_by_axis_within_one_100_nm_grain_W_per_m_K": {"a": 3.2, "b": 3.1, "c": 2.7}, "frequency_below_which_heat_is_carried_in_100_nm_grains_cm-1": {"50%": 58, "90%": 102}, "percent_of_heat_by_the_lowest_three_branches_in_100_nm_grains": 64, "lattice_thermal_diffusivity_mm2_per_s": 4.4, "isochoric_heat_capacity_MJ_per_m3_K": 1.19, "heat_carriers": {"median_free_path_nm": 53, "median_speed_km_per_s": 1.9, "median_lifetime_ps": 25, "percent_of_heat_capacity_that_carries_half_the_heat": 1.6}, "frequency_below_which_heat_is_carried_cm-1": {"50%": 41, "90%": 85}, "percent_of_heat_by_frequency_cm-1": {"0 to 20": 21, "20 to 40": 28, "40 to 60": 22, "60 to 80": 16, "80 to 100": 6, "100 to 120": 4, "over 120": 2}, "percent_of_heat_by_branch": {"1": 42, "2": 19, "3": 17, "4": 5, "5": 3, "6": 3, "7 to 18": 11}, "modes_that_carry_the_most_heat": [{"branch": 1, "at": "q = (1/17, 1/13, 1/5)", "equivalent_wavevectors": 8, "frequency_cm-1": 15, "speed_km_per_s": 2.0, "lifetime_ps": 330, "percent_of_heat": 2.7}, {"branch": 3, "at": "q = (0, 1/13, 1/5)", "equivalent_wavevectors": 4, "frequency_cm-1": 24, "speed_km_per_s": 3.8, "lifetime_ps": 130, "percent_of_heat": 2.2}, {"branch": 1, "at": "q = (0, 1/13, 0)", "equivalent_wavevectors": 2, "frequency_cm-1": 8, "speed_km_per_s": 1.9, "lifetime_ps": 980, "percent_of_heat": 2.1}, {"branch": 2, "at": "q = (0, 1/13, 0)", "equivalent_wavevectors": 2, "frequency_cm-1": 8, "speed_km_per_s": 1.9, "lifetime_ps": 980, "percent_of_heat": 2.1}, {"branch": 1, "at": "q = (1/17, 0, 1/5)", "equivalent_wavevectors": 4, "frequency_cm-1": 13, "speed_km_per_s": 1.9, "lifetime_ps": 460, "percent_of_heat": 1.9}, {"branch": 2, "at": "q = (1/17, 0, 1/5)", "equivalent_wavevectors": 4, "frequency_cm-1": 13, "speed_km_per_s": 2.0, "lifetime_ps": 400, "percent_of_heat": 1.9}, {"branch": 1, "at": "q = (0, 0, 1/5)", "equivalent_wavevectors": 2, "frequency_cm-1": 9, "speed_km_per_s": 1.9, "lifetime_ps": 640, "percent_of_heat": 1.8}, {"branch": 3, "at": "q = (1/17, 1/13, 0)", "equivalent_wavevectors": 4, "frequency_cm-1": 23, "speed_km_per_s": 3.9, "lifetime_ps": 110, "percent_of_heat": 1.8}], "heat_capacity_weighted_anharmonic_linewidth_percent_of_frequency": 2.0, "cubic_forces_at_classical_thermal_displacements_percent_of_harmonic": 19, "four_phonon_percent_of_heat_carrying_phonons_scattering": 8, "tunnelling_percent_of_conductivity": 2}, "ground_state": {"method": "r²SCAN+rVV10", "program": "dft", "energy_above_hull_meV_per_atom": 6, "magnetic_order": "none"}, "notes_on_the_results": {"notes": ["The conductivity would be 9% higher without four-phonon scattering, and unchanged in the relaxation-time approximation.", "Our own correction for the longest sound waves, which phono3py's mesh samples poorly, gives 9% of the conductivity.", "The grains' walls are taken to scatter every phonon. The conductivity in grains includes 0.12 W/(m K) of tunnelling, which was calculated again with the walls' scattering added to the modes' widths. The values by axis within one grain include tunnelling.", "By the fitted force constants, the lowest optical mode at Γ is 70 cm⁻¹, moving the atoms mostly along a, with 90% of its kinetic energy on Ba (70% on Ba1 and 20% on Ba2); and the lowest mode of the waves that double the cell, at the zone-boundary point q = (0, 0, 1), is 45 cm⁻¹, moving the atoms mostly along b, with 68% of its kinetic energy on Ba (49% on Ba1 and 19% on Ba2) and 28% on Se. A mode can be low because its atoms are heavy, so these shares needn't show which atom is held most loosely.", "A separate calculation of its harmonic spectrum, by frozen waves, found no imaginary mode at its own wavevectors."]}, "run_times": {"this_property": ["Drawing of randomly displaced supercells: 1 s on 4 vCPUs (Intel Xeon).", "r²SCAN+rVV10 single point, 72 runs: from 7 s (18 atoms, 18 k-points) to 13 s (30 atoms, 12 k-points) on 16 vCPUs (AMD EPYC), summing to 11 min.", "r²SCAN+rVV10 single point, 88 runs: from 10 s (18 atoms, 2×2×2 k-mesh) to 26 s (24 atoms, 2×2×2 k-mesh) on 4 vCPUs (AMD EPYC), summing to 23 min.", "r²SCAN DFPT permittivity and Born charges with their ground state (6 atoms, 72 k-points, further k-points of its own for the field's response): 31 s on 4 vCPUs (AMD EPYC).", "phono3py and FourPhonon, phonon Boltzmann transport with three-phonon scattering and randomly sampled four-phonon processes, after a fit of force constants to given forces (6 atoms, 2,210 three-phonon q-points): 7.0 min on 16 vCPUs (AMD EPYC).", "Together these used 6.4 vCPU-hours."]}}